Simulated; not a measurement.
{"step": "CH2NH* → CH2N* + H*", "face": "tetragonal MoSi₂(110)", "about": "Part of a network of reactions for the thermal atomic layer deposition of MoSi2 on itself. The slab was cut from the crystal at rev-vdW-DF2's lattice (a = 3.215, c = 7.867 Å), and is 6.8 Å thick, with its lowest 50% of atoms held and Mo and Si outermost. In rev-vdW-DF2 its surface energy is 8% above that of the lowest face that was tried, (112), at chemical potentials midway between those of the film's equilibria with its two neighbouring solids. In rev-vdW-DF2's tests of this slab with Cl, CO and an adatom, a finer k-mesh than the energies' moved an energy of adsorption by up to 0.005 eV (0.2%), a wider cell (where the site was the same) by 0.007 eV (0.3%), and more held layers by 0.04 eV (2.1%), where the percentages are of those energies' mean size. The film is taken to be this form of the crystal, though it may grow in another, or be amorphous.", "method": "Plane-wave PAW DFT in our DFT code. rev-vdW-DF2 made the structures and vibrations, from starts that learned potentials proposed, and r²SCAN+rVV10, optB88-vdW and RPBE are single points on those structures. optB88-vdW is close kin to rev-vdW-DF2, so their agreement shows little, and RPBE has no dispersion, so it binds large fragments too weakly. A star marks what is adsorbed. Each fragment is alone in its cell on a clean face, where a film that grows is crowded and rough. Energies are electronic, with no zero-point energy unless they say so. The slab is Mo28Si56, with its lowest 42 atoms held, in a cell of 1.25 nm² by 25 Å, with a dipole correction. Its k-mesh is 2×2 shifted for structures and 3×3 for energies, which are extrapolated from a Gaussian smearing of 0.2 eV. Each energy had a search for lower electronic states. rev-vdW-DF2's also tested for a magnet, and the other methods have spin only where it found one. Wavenumbers are with the slab held still, so by the reduced mass the stretch of a bond to one of its atoms is too low, by up to about half where that atom is much the lighter. Reactants and products are each at their lowest found, and apart, from runs that aren't among those timed here. Free molecules and solids were relaxed in rev-vdW-DF2 too, in cells and meshes of their own, and each method has one cutoff for them and the slab. Atoms count as bonded within 1.22 times the sum of their covalent radii plus 0.1 Å, and hollows of different stacking aren't told apart.", "search": "The learned potential PET-MAD began 18 scans and 40 guesses with the bonds half made, and refined the lowest, which it also tried at 24 other places. Another learned potential climbed from 32 copies of the lowest tops. DFT tried 3 of the lowest paths, and a lower one may exist. Moves between sites and conformers are taken to be faster than the step. One calculator jumped between all these structures, which is the likely cause of any warning on its trajectory's energy.", "known_errors": ["Against 15 barriers of small molecules on Ru, Rh, Ir and NiAl, derived from measurements (three are those of functionals that match molecular beams, one of them RPBE), the mean absolute error was 0.41 eV (46% of the mean size) in rev-vdW-DF2, 0.50 (55%) in r²SCAN+rVV10, 0.35 (39%) in optB88-vdW and 0.16 (18%) in RPBE. On average rev-vdW-DF2 put the 7 from the gas 0.56 eV (77%) too low, the 5 splittings on the surface 0.29 eV (31%) too low and the 3 recombinations 0.28 eV (22%) too high. In rev-vdW-DF2, 29 differences between them of over 0.2 eV (0.87 on average) were 58% off, and 86% had the right sign. So rev-vdW-DF2 missed our pass mark (0.2 eV and 25%, with differences under 50% off and 85% right in sign). RPBE met it. Trends between faces are barely tested. No measured case had a halogen, a precursor or a large ligand, or was on Mo or a silicide.", "A random 162 steps were searched again on PET-MAD alone, about three times as hard and from another seed. In rev-vdW-DF2 its top was over 0.1 eV lower (about 14% of a typical barrier) in 24, and that much higher in 11. Only 10 of the lower ones were converged saddles that lead to the products, and those were at most 0.5 eV lower.", "As a test of the program alone, VASP made r²SCAN+rVV10 single points on the same structures for 1099 steps of smaller fragments without spin. Its barriers differed from our DFT code's by a mean 0.004 eV (0.6% of their mean size), and by at most 0.03."], "outcome": "The top is a saddle that was converged on DFT's forces, with a negative curvature along its mode. DFT relaxations from its two sides gave the structures before and after it. Those could stop at 0.05 eV/Å, so either may be a shelf and no true minimum.", "top_above_the_reactants_eV": {"rev-vdW-DF2": 1.46, "r²SCAN+rVV10": 1.66, "optB88-vdW": 1.47, "RPBE": 1.38, "range": "0.28 eV, 19% of their mean size (0.20 eV without RPBE)"}, "top_above_the_free_molecule_eV": {"rev-vdW-DF2": -0.71, "r²SCAN+rVV10": -0.73, "optB88-vdW": -0.61, "RPBE": 0.15, "range": "0.88 eV, 160% of their mean size (0.12 eV without RPBE)", "signs": "differ, but only by RPBE's"}, "reaction_energy_eV": {"rev-vdW-DF2": -0.03, "r²SCAN+rVV10": 0.1, "optB88-vdW": -0.07, "RPBE": -0.03, "range": "0.17 eV, of values near zero (0.17 eV without RPBE)", "signs": "differ"}, "rates": {"about": "By transition-state theory, at kT/h over the highest in free energy of the top and the two sides, with no tunnelling, diffusion or count of equivalent paths. Where two fragments meet, a constant is per site, and is to be multiplied by both coverages. The adsorbate's atoms vibrate harmonically on a rigid slab, with imaginary modes and those under 50 cm⁻¹ raised to that, which understates the entropy of what is loosely bound.", "°C": [200, 300, 400], "forward": {"rev-vdW-DF2_zero_point_change_to_the_top_eV": -0.2, "rev-vdW-DF2_prefactor_over_the_top_at_300_°C_per_s": "2.7e+13", "log10_rate_constant_per_s": {"rev-vdW-DF2": [0.0, 2.4, 4.1], "r²SCAN+rVV10": [-2.2, 0.7, 2.6], "optB88-vdW": [-0.2, 2.3, 4.0], "RPBE": [0.7, 3.0, 4.7], "range": [2.9, 2.3, 2.1], "range_without_RPBE": [2.2, 1.7, 1.5]}}, "backward": {"rev-vdW-DF2_zero_point_change_to_the_top_eV": -0.04, "rev-vdW-DF2_prefactor_over_the_top_at_300_°C_per_s": "6.8e+12", "log10_rate_constant_per_s": {"rev-vdW-DF2": [-2.6, 0.1, 2.1], "r²SCAN+rVV10": [-3.3, -0.5, 1.5], "optB88-vdW": [-3.2, -0.4, 1.6], "RPBE": [-1.8, 0.8, 2.6], "range": [1.5, 1.3, 1.1], "range_without_RPBE": [0.7, 0.6, 0.6]}}, "from_the_gas": {"about": "Of an ideal gas that is trapped at every collision, and then either leaves or takes this step, on 15 sites a nm².", "collisions_per_site_and_s_at_10_Pa": [15000.0, 14000.0, 13000.0], "log10_chance_per_collision": {"rev-vdW-DF2": [0.0, 0.0, 0.0], "r²SCAN+rVV10": [0.0, 0.0, 0.0], "optB88-vdW": [0.0, 0.0, 0.0], "RPBE": [-4.8, -4.6, -4.5], "range": [4.8, 4.6, 4.5], "range_without_RPBE": [0.0, 0.0, 0.0]}}}, "in_rev-vdW-DF2": {"apart": {"CH2NH*": "C to 1 Mo and 1 Si; N to 1 Mo and 1 Si", "CH2N*": "C to 1 Mo; N to 1 Mo and 2 Si", "H*": "H to 1 Mo"}, "along_the_path": {"before": {"eV_against_the_top_on_the_structures_mesh": -1.03, "parting_N4–H5_Å": 1.03, "bonded": "C to 1 Mo; N to 1 Mo and 1 Si"}, "top": {"eV_against_the_top_on_the_structures_mesh": 0.0, "parting_N4–H5_Å": 1.43, "bonded": "C to 1 Mo; N to 1 Mo and 1 Si; H to 1 Si"}, "after": {"eV_against_the_top_on_the_structures_mesh": -1.43, "parting_N4–H5_Å": 2.69, "bonded": "C to 1 Mo; N to 1 Mo and 2 Si; H to 1 Mo"}}, "at_the_top": {"bonds_to_the_slab_Å": {"C1–Mo(s)": [2.28], "N4–Si(s)": [1.81], "N4–Mo(s)": [2.19], "H5–Si(s)": [1.84]}, "own_bonds_Å": {"C1–H2": 1.1, "C1–H3": 1.1, "C1–N4": 1.39}, "bader_charge_e": -1.22, "bader_charges_e": {"C1": 0.2, "H2": 0.02, "H3": 0.04, "N4": -1.44, "H5": -0.04}, "work_function_eV": {"clean": 4.45, "with_it": 4.38}, "d_band_centre_of_the_bonded_atoms_when_clean_eV": -0.11, "largest_move_of_a_slab_atom_Å": 0.22, "wavenumbers_cm-1": "1431i 137 246 322 431 461 605 733 870 1058 1152 1177 1416 2928 3038", "structure_Å": "C1 0.00 0.00 2.16; H2 -0.90 0.51 2.52; H3 0.84 0.00 2.86; N4 -0.15 -1.17 1.43; H5 0.41 -2.48 1.34; Mo(s) 0.60 0.28 -0.02; Si(s) -1.25 -1.73 0.10; Si(s) 1.55 -2.32 -0.10"}}, "notes": ["No barrier was sought between the gas and its adsorbed state."], "run_times": ["a search for a fragment's poses with the learned potential PET-MAD (89 atoms): 184 s on 16 vCPUs (Intel Xeon).", "a search for a step's saddles with the learned potential PET-MAD (89 atoms): 940 s on 16 vCPUs (AMD EPYC).", "rev-vdW-DF2 search for a saddle and its ends in our DFT code, with the learned potential PET-MAD choosing the steps (89 atoms): 3,012 s on 16 vCPUs (Intel Xeon).", "rev-vdW-DF2 relaxation of a slab in our DFT code (84 atoms): 23 s on 16 vCPUs (AMD EPYC).", "rev-vdW-DF2 single point on a slab in our DFT code, with a search for lower electronic states, 3 runs (84 to 89 atoms): 23 to 553 s each on 16 vCPUs (AMD EPYC, Intel Xeon).", "r²SCAN+rVV10 single point on a slab in our DFT code, with a search for lower electronic states, 2 runs (84 to 89 atoms): 89 to 512 s each on 16 vCPUs (AMD EPYC, Intel Xeon).", "optB88-vdW single point on a slab in our DFT code, with a search for lower electronic states, 2 runs (84 to 89 atoms): 34 to 85 s each on 16 vCPUs (AMD EPYC, Intel Xeon).", "RPBE single point on a slab in our DFT code, with a search for lower electronic states, 2 runs (84 to 89 atoms): 37 to 83 s each on 16 vCPUs (AMD EPYC).", "searches for saddles and their ends with a learned potential, and not DFT (89 atoms): 13 s on one shared H100.", "rev-vdW-DF2 force constants of an adsorbate by finite differences in our DFT code (89 atoms): 523 s on 16 vCPUs (AMD EPYC)."]}